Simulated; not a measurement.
{"formula": "K3SnIrCl8", "space_group": "Pmn2_1", "property": "band gap under pressure", "method": {"name": "r²SCAN+rVV10, from cells of slightly less and more volume with the shape and atoms relaxed, at 0 K", "program": "dft", "known_error": "In our tests of r²SCAN on nine mostly stiff crystals without moments, the gap's dE/d ln V was on average 1.0 eV from the measured one and its dE/dP 7 meV per GPa, though a soft crystal's error per GPa can be many times that."}, "notes": ["The slopes leave out spin–orbit coupling, which can change them.", "The remaining notes are on the crystal's structure and ground state.", "In our tests on compounds of Rh, Ir, Pd, Pt or Au with oxygen or a halogen, the gap in r²SCAN+rVV10 was typically 30 to 50% narrower than HSE06's, which may itself be too wide.", "With spin–orbit coupling a gap in r²SCAN+rVV10 is usually too narrow, so it needn't be nearer the real one than the gap without."], "caution": "Some of these results are doubtful; see the notes after them.", "structure": {"cell": {"a": 9.325, "b": 9.516, "c": 7.742}, "sites": [["K", "2a", 0, 0.1374, 0], ["K", "4b", 0.2401, 0.6247, 0.0766], ["Sn", "2a", 0, 0.9096, 0.4858], ["Ir", "2a", 0, 0.6919, 0.6665], ["Cl", "2a", 0, 0.1528, 0.5735], ["Cl", "2a", 0, 0.4709, 0.8307], ["Cl", "2a", 0, 0.5635, 0.4018], ["Cl", "2a", 0, 0.8158, 0.9288], ["Cl", "4b", 0.1946, 0.9352, 0.2868], ["Cl", "4b", 0.2539, 0.6889, 0.672]], "relaxed_in": "r²SCAN+rVV10", "starting_structure": "a calculated one from the Materials Project"}, "values": {"gap_slope_with_pressure_meV_per_GPa": -5.7, "gap_slope_with_log_volume_eV": 0.11, "least_direct_gap_slope_with_log_volume_eV": 0.11, "hydrostatic_bulk_modulus_GPa": 19.0}, "ground_state": {"method": "r²SCAN+rVV10", "program": "dft", "energy_above_hull_meV_per_atom": 45, "band_gap_eV": 2.0, "band_gap_with_spin_orbit_eV": 1.85, "magnetic_order": "none"}, "notes_on_the_results": {"notes": ["With 2% less and more volume (steps of 0.02 in ln V), and the shape and atoms relaxed, the pressure changes by +0.40 and −0.36 GPa, which is a bulk modulus of 19.0 GPa. Each 1% of volume changes a by 0.32%, b by 0.24% and c by 0.44%.", "The r²SCAN+rVV10 gap changes by −3 meV when squeezed and by +2 meV when stretched, so dE/d ln V is 0.11 eV and dE/dP is −5.7 meV per GPa.", "The gap stays direct, so the least direct gap has nearly the same slope.", "A slope of under 1 eV in the volume is within the method's error, so even its sign is unsure."]}, "run_times": {"this_property": ["r²SCAN+rVV10 relaxation in a fixed cell, 6 runs (26 atoms, 54 k-points): from 31 s (3 steps) to 58 s (5 steps) on 16 vCPUs (AMD EPYC), summing to 4.3 min.", "r²SCAN+rVV10 single point with band energies, 3 runs (26 atoms, 3×3×3 k-mesh): from 31 s (bands at 43 k-points) to 35 s (bands at 49 k-points) on 16 vCPUs (AMD EPYC), summing to 1.7 min.", "Together these used 96 vCPU-minutes."]}}